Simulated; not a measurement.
{"formula": "RbTlO2", "space_group": "R-3m", "property": "elastic stiffness", "method": {"name": "r²SCAN, from the stresses under strains of about 1% with the atoms relaxed, at 0 K", "program": "dft", "known_error": "In our tests of r²SCAN on semiconductors and insulators without moments, the bulk modulus was typically 6% from the measured one (167 crystals), and the shear modulus 4%, mostly too high (57)."}, "notes": ["The constants are the independent ones, in Voigt's notation, with x along a and y in the plane of a and b.", "The first three moduli are a polycrystal's, as Hill's means of Reuss's and Voigt's bounds, and they give the sound speeds and the Debye temperature. The hydrostatic bulk modulus is a single crystal's, in the limit of zero pressure. The minimum conductivity is Cahill's estimate of what vibrations alone would carry in the same solid fully disordered, at high temperature, and isn't the crystal's.", "An elastically stable crystal can still have unstable vibrations.", "The values leave out spin–orbit coupling.", "The remaining notes are on the crystal's structure and ground state.", "The gap in r²SCAN is typically 20 to 30% too narrow, by our tests."], "structure": {"cell": {"a": 3.484, "c": 19.192}, "sites": [["Rb", "3a", 0, 0, 0], ["Tl", "3b", 0, 0, 0.5], ["O", "6c", 0, 0, 0.2281]], "relaxed_in": "r²SCAN", "starting_structure": "a calculated one from the Materials Project"}, "values": {"bulk_modulus_GPa": 83.3, "shear_modulus_GPa": 28.5, "young_modulus_GPa": 76.8, "poisson_ratio": 0.35, "elastically_stable": true, "elastic_constants_GPa": {"C11": 127, "C12": 84.7, "C13": 47.1, "C33": 140, "C44": 29.7, "C14": -5.0}, "density_g_per_cm3": 7.94, "hydrostatic_bulk_modulus_GPa": 83.1, "bulk_modulus_bounds_GPa": [83.1, 83.5], "shear_modulus_bounds_GPa": [26.6, 30.4], "universal_anisotropy_index": 0.73, "bulk_over_shear_modulus": 2.92, "young_moduli_along_x_y_z_GPa": [66.4, 66.4, 119], "linear_compressibilities_along_x_y_z_per_TPa": [3.68, 3.68, 4.68], "longitudinal_sound_speed_km_per_s": 3.91, "transverse_sound_speed_km_per_s": 1.89, "mean_sound_speed_km_per_s": 2.13, "debye_temperature_K": 247, "minimum_lattice_thermal_conductivity_W_per_m_K": 0.65}, "ground_state": {"method": "r²SCAN", "program": "dft", "energy_above_hull_meV_per_atom": 0, "magnetic_order": "none"}, "run_times": {"this_property": ["r²SCAN relaxation in a fixed cell for the elastic constants (4 atoms, 338 k-points, 3 steps): 5 s on 16 vCPUs (AMD EPYC).", "r²SCAN relaxation in a fixed cell for the elastic constants (4 atoms, 338 k-points, 3 steps): 3 s on one H100 GPU.", "r²SCAN relaxation in a fixed cell for the elastic constants, 2 runs (4 atoms, 338 k-points, 3 steps): 7 to 17 s each on 4 vCPUs (AMD EPYC).", "Together these used 2.9 vCPU-minutes and 3 s of an H100."]}}